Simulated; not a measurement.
{"step": "CH2C(O)NC* → CHC(O)NC* + H*", "face": "Ru(10-15)", "about": "Part of a network of reactions for the thermal atomic layer deposition of Ru on itself. The slab was cut from the crystal at rev-vdW-DF2's lattice (a = 2.711, c = 4.276 Å), and is 7.2 Å thick, with its lowest 50% of atoms held. It has narrow (0001) terraces, between steps of both close-packed sorts. In rev-vdW-DF2's tests of this slab with Cl, CO and an adatom, a finer k-mesh than the energies' moved an energy of adsorption by up to 0.01 eV (0.6%), a wider cell (where the site was the same) by 0.01 eV (0.6%), and more held layers by 0.13 eV (7.0%), where the percentages are of those energies' mean size.", "method": "Plane-wave PAW DFT in our DFT code. rev-vdW-DF2 made the structures and vibrations, from starts that learned potentials proposed, and r²SCAN+rVV10, optB88-vdW and RPBE are single points on those structures. optB88-vdW is close kin to rev-vdW-DF2, so their agreement shows little, and RPBE has no dispersion, so it binds large fragments too weakly. A star marks what is adsorbed. Each fragment is alone in its cell on a clean face, where a film that grows is crowded and rough. Energies are electronic, with no zero-point energy unless they say so. The slab is Ru80, with its lowest 40 atoms held, in a cell of 1.35 nm² by 22.5 Å, with a dipole correction. Its k-mesh is 2×2 shifted for structures and 3×3 for energies, which are extrapolated from a Gaussian smearing of 0.2 eV. Each energy had a search for lower electronic states. rev-vdW-DF2's also tested for a magnet, and the other methods have spin only where it found one. Wavenumbers are with the slab held still, so by the reduced mass the stretch of a bond to one of its atoms is too low, by up to about half where that atom is much the lighter. Reactants and products are each at their lowest found, and apart, from runs that aren't among those timed here. Atoms count as bonded within 1.22 times the sum of their covalent radii plus 0.1 Å, and hollows of different stacking aren't told apart.", "search": "The learned potential PET-MAD began 18 scans and 40 guesses with the bonds half made, and refined the lowest, which it also tried at 24 other places. Another learned potential climbed from 32 copies of the lowest tops. DFT tried 3 of the lowest paths, and a lower one may exist. Moves between sites and conformers are taken to be faster than the step. One calculator jumped between all these structures, which is the likely cause of any warning on its trajectory's energy.", "known_errors": ["Against 15 barriers of small molecules on Ru, Rh, Ir and NiAl, derived from measurements (three are those of functionals that match molecular beams, one of them RPBE), the mean absolute error was 0.41 eV (46% of the mean size) in rev-vdW-DF2, 0.50 (55%) in r²SCAN+rVV10, 0.35 (39%) in optB88-vdW and 0.16 (18%) in RPBE. On average rev-vdW-DF2 put the 7 from the gas 0.56 eV (77%) too low, the 5 splittings on the surface 0.29 eV (31%) too low and the 3 recombinations 0.28 eV (22%) too high. In rev-vdW-DF2, 29 differences between them of over 0.2 eV (0.87 on average) were 58% off, and 86% had the right sign. So rev-vdW-DF2 missed our pass mark (0.2 eV and 25%, with differences under 50% off and 85% right in sign). RPBE met it. Trends between faces are barely tested. No measured case had a halogen, a precursor or a large ligand, or was on Mo or a silicide.", "A random 162 steps were searched again on PET-MAD alone, about three times as hard and from another seed. In rev-vdW-DF2 its top was over 0.1 eV lower (about 14% of a typical barrier) in 24, and that much higher in 11. Only 10 of the lower ones were converged saddles that lead to the products, and those were at most 0.5 eV lower.", "As a test of the program alone, VASP made r²SCAN+rVV10 single points on the same structures for 1099 steps of smaller fragments without spin. Its barriers differed from our DFT code's by a mean 0.004 eV (0.6% of their mean size), and by at most 0.03."], "outcome": "The top is a saddle that was converged on DFT's forces, with a negative curvature along its mode. DFT relaxations from its two sides gave the structures before and after it. Those could stop at 0.05 eV/Å, so either may be a shelf and no true minimum.", "top_above_the_reactants_eV": {"rev-vdW-DF2": 0.76, "r²SCAN+rVV10": 0.73, "optB88-vdW": 0.91, "RPBE": 1.18, "range": "0.45 eV, 50% of their mean size (0.18 eV without RPBE)"}, "reaction_energy_eV": {"rev-vdW-DF2": 0.21, "r²SCAN+rVV10": 0.17, "optB88-vdW": 0.34, "RPBE": 0.52, "range": "0.35 eV, 113% of their mean size (0.17 eV without RPBE)", "signs": "agree"}, "rates": {"about": "By transition-state theory, at kT/h over the highest in free energy of the top and the two sides, with no tunnelling, diffusion or count of equivalent paths. Where two fragments meet, a constant is per site, and is to be multiplied by both coverages. The adsorbate's atoms vibrate harmonically on a rigid slab, with imaginary modes and those under 50 cm⁻¹ raised to that, which understates the entropy of what is loosely bound.", "°C": [200, 300, 400], "forward": {"rev-vdW-DF2_zero_point_change_to_the_top_eV": -0.16, "rev-vdW-DF2_prefactor_over_the_top_at_300_°C_per_s": "3.9e+12", "log10_rate_constant_per_s": {"rev-vdW-DF2": [6.2, 7.3, 8.1], "r²SCAN+rVV10": [6.5, 7.6, 8.4], "optB88-vdW": [4.6, 6.0, 7.0], "RPBE": [1.7, 3.6, 5.0], "range": [4.8, 4.0, 3.4], "range_without_RPBE": [1.9, 1.6, 1.4]}}, "backward": {"rev-vdW-DF2_zero_point_change_to_the_top_eV": 0.02, "rev-vdW-DF2_prefactor_over_the_top_at_300_°C_per_s": "4.0e+12", "log10_rate_constant_per_s": {"rev-vdW-DF2": [6.5, 7.5, 8.3], "r²SCAN+rVV10": [6.5, 7.6, 8.3], "optB88-vdW": [6.3, 7.4, 8.1], "RPBE": [5.3, 6.6, 7.5], "range": [1.2, 1.0, 0.8], "range_without_RPBE": [0.2, 0.2, 0.2]}}}, "in_rev-vdW-DF2": {"apart": {"CH2C(O)NC*": "C to 3 Ru; N to 1 Ru; C to 2 Ru; C to 1 Ru; O to 1 Ru", "CHC(O)NC*": "C to 4 Ru; N to 2 Ru; C to 1 Ru; C to 2 Ru; O to 1 Ru", "H*": "H to 2 Ru"}, "along_the_path": {"before": {"eV_against_the_top_on_the_structures_mesh": -0.62, "parting_C4–H5_Å": 1.1, "bonded": "C to 3 Ru; N to 2 Ru; C to 1 Ru; O to 1 Ru"}, "top": {"eV_against_the_top_on_the_structures_mesh": 0.0, "parting_C4–H5_Å": 1.52, "bonded": "C to 3 Ru; N to 2 Ru; C to 2 Ru; H to 1 Ru; O to 1 Ru"}, "after": {"eV_against_the_top_on_the_structures_mesh": -0.59, "parting_C4–H5_Å": 3.06, "bonded": "C to 3 Ru; N to 2 Ru; C to 1 Ru; C to 2 Ru; H to 3 Ru; O to 1 Ru"}}, "at_the_top": {"bonds_to_the_slab_Å": {"C1–Ru(s)": [2.01, 2.04, 2.1], "N2–Ru(s)": [2.15, 2.15], "C4–Ru(s)": [2.1, 2.23], "H5–Ru(s)": [1.75], "O7–Ru(s)": [2.15]}, "own_bonds_Å": {"C1–N2": 1.41, "N2–C3": 1.44, "C3–C4": 1.47, "C4–H6": 1.1, "C3–O7": 1.28}, "bader_charge_e": -1.44, "bader_charges_e": {"C1": -0.1, "N2": -1.01, "C3": 1.05, "C4": -0.28, "H5": -0.07, "H6": 0.07, "O7": -1.09}, "work_function_eV": {"clean": 4.87, "with_it": 4.87}, "d_band_centre_of_the_bonded_atoms_when_clean_eV": -1.47, "largest_move_of_a_slab_atom_Å": 0.13, "wavenumbers_cm-1": "921i 186 233 269 313 383 405 479 509 561 606 634 706 810 834 1029 1095 1131 1358 1553 3001", "structure_Å": "C1 0.00 0.00 -0.01; N2 0.62 1.14 0.54; C3 -0.18 2.30 0.86; C4 0.46 3.62 0.77; H5 1.85 3.14 1.17; H6 0.04 4.32 1.50; O7 -1.39 2.18 1.27; Ru(s) 0.26 1.38 -1.57; Ru(s) 0.58 -1.37 -1.41; Ru(s) -1.88 -0.28 -0.66; Ru(s) 2.62 1.57 -0.12; Ru(s) -0.05 4.04 -1.36; Ru(s) 2.26 4.25 -0.13; Ru(s) -2.17 2.43 -0.72"}}, "run_times": ["a search for a fragment's poses with the learned potential PET-MAD (87 atoms): 559 s on 16 vCPUs (Intel Xeon).", "a search for a step's saddles with the learned potential PET-MAD (87 atoms): 1,395 s on 16 vCPUs (Intel Xeon).", "rev-vdW-DF2 search for a saddle and its ends in our DFT code, with the learned potential PET-MAD choosing the steps, 2 runs (87 atoms): 613 to 1,489 s each on 16 vCPUs (AMD EPYC, Intel Xeon).", "rev-vdW-DF2 relaxation of a slab in our DFT code (80 atoms): 45 s on 16 vCPUs (AMD EPYC).", "rev-vdW-DF2 single point on a slab in our DFT code, with a search for lower electronic states, 3 runs (80 to 87 atoms): 29 to 450 s each on 16 vCPUs (AMD EPYC).", "r²SCAN+rVV10 single point on a slab in our DFT code, with a search for lower electronic states, 2 runs (80 to 87 atoms): 156 to 343 s each on 16 vCPUs (AMD EPYC, Intel Xeon).", "optB88-vdW single point on a slab in our DFT code, with a search for lower electronic states, 2 runs (80 to 87 atoms): 54 to 143 s each on 16 vCPUs (AMD EPYC, Intel Xeon).", "RPBE single point on a slab in our DFT code, with a search for lower electronic states, 2 runs (80 to 87 atoms): 37 to 60 s each on 16 vCPUs (AMD EPYC).", "searches for saddles and their ends with a learned potential, and not DFT (87 atoms): 18 s on one shared H100.", "rev-vdW-DF2 force constants of an adsorbate by finite differences in our DFT code, 2 runs (87 atoms): 378 to 1,420 s each on 16 vCPUs (AMD EPYC, Intel Xeon)."]}